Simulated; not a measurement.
{"material": "rutile TiO₂ with 2 Y for Ti and 1 O vacancy in 8 formula units, in the lowest arrangement found, as a (101) film clamped to the lattice of MoO₂", "wanted": "its permittivity, soft modes and gap, as a capacitor's dielectric", "series": ["rutile TiO₂ with 2 M for Ti and 1 O vacancy in 8 formula units, in the lowest arrangement found, as a (101) film clamped to the lattice of MoO₂: M changes", "rutile TiO₂ with 2 Y for Ti and 1 O vacancy in 8 formula units, in the lowest arrangement found, as a (hkl) film clamped to the lattice of MoO₂: the film's plane changes", "rutile TiO₂ with 2 Y for Ti and 1 O vacancy in 8 formula units, in the lowest arrangement found, as a (101) film clamped to the lattice of an electrode: the electrode changes"], "method": "Plane-wave PAW DFT in VASP 6.6.1 (a patched build, r10), at 0 K and without spin, in a neutral periodic cell, Ti₆Y₂O₁₅. It has a cutoff of 600 eV, mostly the GW potentials, a correction for Pulay stress, and 16 k-points, moved a quarter of a step off Γ. The learned potential PET-MAD relaxed all 16 distinct arrangements of the added and missing atoms, and the film keeps the stress-free cell's. It then searched for distortions from 33 shaken starts, and PBEsol relaxed its lowest minimum. The arrangements had two searches, of which the second and longer favoured symmetric ones, and replaced the first only if PBEsol put it 3 meV per formula unit lower. As the cell repeats, its added Y atoms form endless sheets of sites under 4.7 Å apart. Each functional relaxed the atoms and the lattice itself, and went on downhill wherever a vibration at Γ was unstable, alone or with a strain, whose stiffness was taken from the learned potential. So only distortions with this cell's period were tried. The film is a bulk cell with no surfaces, which can stretch and shear out of its plane. Its strain is counted from the stress-free cell's lattice in the same functional, with the shear that its dopants' order gives it, and is positive in tension. The electrode gives only its lattice, which is relaxed in that functional without spin, in a cell that lets its Mo atoms pair. The misfit is between the two crystals' lattices, each averaged to its ideal phase's symmetry. Force constants are by central differences: along all 66 directions in PBEsol, and along the soft and polar ones (12 in r²SCAN+rVV10 and 12 in the LDA) in the others, with PBEsol's between the rest. Optical permittivities and Born charges are by perturbation theory, which VASP doesn't have for meta-GGAs. So each permittivity that is labelled r²SCAN+rVV10 has that functional's structure and forces, but PBEsol's optical part and Born charges on that structure. For fields of 1 MV/cm, the atoms are relaxed at fixed strain under the field's forces on their zero-field Born charges, with the symmetry that the field leaves. Gaps are on a finer mesh through Γ. A hybrid's is for the r²SCAN+rVV10 structure, as PBEsol's gap there plus the hybrid's change from it on a coarse mesh. The dielectric-dependent hybrid is PBE0 with its share of exact exchange set to 1 over PBEsol's mean optical permittivity there.", "definitions": "Permittivities are relative and at fixed strain, for one domain with classical ions at 0 K, and have no part from moving walls, hopping defects or carriers. a, b and c are the conventional axes of the ideal rutile structure, as this cell deforms them. Where it shears them, values along a, b and c are along the three perpendicular directions that lie nearest to them. A mean is a third of the trace. A numerical range is for every force constant being 0.1 eV/Å² stiffer or softer, and a permittivity is given as over a value where a direction that carries a dipole is too flat to resolve. The permittivity between two fields is the change in electric displacement over the change in field, each applied to the relaxed cell. An axis's soft mode is the lowest transverse vibration that gives at least a tenth of the ions' permittivity along it, or else the one that gives most. Where several give about a tenth, a slight change in the forces can change which that is. Even with no strain, a film's plane can split equal vibrations, and so their share. A negative frequency is an imaginary one. A polar distortion is one that allows a polarisation which the ions on their ideal sites wouldn't, and may be only a dopant's off-centring. Shifts are from the nearest ideal sites, less the anions' mean shift. Their polarisation has no part from the electrons, and includes that of the atoms that move around a dopant or vacancy, which isn't ferroelectricity. Space groups hold within 0.012 Å, and coordinations are Hoppe's effective ones. A cell's framework is the bonds of the cations on Ti's sites, up to 1.3 times each one's mean length. The cell counts as its phase while it keeps most of the ideal framework's bonds, gains few others, and keeps roughly its shape, so it may be tilted, distorted, or rebuilt around a dopant.", "known_errors": ["Against measurements, where the first method is judged by marks that were set beforehand. In these checks alone, a cell with any polar distortion counts as having a 1/ε of 0, since none of the measured crystals is ferroelectric.", "1/ε of rutile, anatase, SnO₂ and GeO₂ at room temperature, in r²SCAN+rVV10, PBEsol and the LDA: 7 values are off by a mean 27%, 31% and 21%, or with signs −23%, −31% and −19% (mark 20%). That misses.", "1/ε of rutile, titanates and BaZrO₃ under 50 K, in r²SCAN+rVV10, PBEsol and the LDA: 6 values are off by a mean 32%, 49% and 31%, or with signs −27%, −49% and −2.7% (mark 20%). That misses.", "1/ε between undoped oxides or their axes, in r²SCAN+rVV10, PBEsol and the LDA: 20 changes are off by 23%, 24% and 26% of their mean size (mark 50%); the sign is right in 20, 20 and 20 of 20 (mark 80%). That passes. Scored again afterwards, with each polar cell's own permittivity: 20 changes are off by 24%, 26% and 26% of their mean size; the sign is right in 20, 19 and 20 of 20.", "1/ε with doping or alloying, in rutile, perovskites and MgO, where Al in rutile has only a sign, in r²SCAN+rVV10, PBEsol and the LDA: 7 changes are off by 132%, 122% and 136% of their mean size (mark 50%); the sign is right in 8, 5 and 7 of 10 (mark 80%). That misses. Scored again afterwards, with each polar cell's own permittivity: 7 changes are off by 62%, 72% and 63% of their mean size; the sign is right in 8, 6 and 7 of 10.", "Anatase's soft mode under strain, with no measurement on strained rutile, in r²SCAN+rVV10, PBEsol and the LDA: 3 changes are off by 113%, 121% and 62% of their mean size (mark 50%); the sign is right in 3, 3 and 3 of 3 (mark 100%). That misses.", "SrTiO₃'s permittivity between ±1 MV/cm at room temperature, from a fit that is probably extrapolated, and which of two directions in rutile a field lowers more, in r²SCAN+rVV10, PBEsol and the LDA: 1 value is off by 39%, 54% and 17%, or with signs 39%, 54% and 17% (mark 30%); the sign is right in 1, 1 and 1 of 1 (mark 100%). That misses.", "Undoped oxides' soft modes at room temperature, in r²SCAN+rVV10, PBEsol and the LDA: 11 values are off by a mean 17%, 27% and 15%, or with signs −14%, −27% and −9% (mark 15%). That misses.", "Lattice constants from rutile to RuO₂, IrO₂ and SnO₂, in r²SCAN+rVV10, PBEsol and the LDA: 6 changes are off by 10%, 17% and 16% of their mean size (mark 20%); the sign is right in 6, 6 and 6 of 6 (mark 100%). That passes.", "Undoped oxides' lattice constants at room temperature, in r²SCAN+rVV10, PBEsol and the LDA: 12 values are off by a mean 0.2%, 0.3% and 1.2%, or with signs −0.2%, −0.3% and −1.2% (mark 0.5%). That passes.", "Undoped oxides' optical permittivity, which for the first method is PBEsol's on its structure, in r²SCAN+rVV10, PBEsol and the LDA: 7 values are off by a mean 15%, 16% and 15%, or with signs 15%, 16% and 15% (mark 10%). That misses.", "Undoped oxides' gaps, mostly optical ones, in HSE06, the dielectric-dependent hybrid, r²SCAN+rVV10, PBEsol and the LDA: 18 values are off by a mean 8%, 6%, 29%, 42% and 40%, or with signs −2.6%, 3.0%, −29%, −42% and −40% (mark 10%); 11 changes are off by 38%, 20%, 38%, 48% and 43% of their mean size (mark 50%); the sign is right in 10, 11, 10, 9 and 10 of 11 (mark 80%). That passes.", "Undoped rutile TiO₂ is much too soft here. Its permittivity in r²SCAN+rVV10 is about 270 along a and 440 along c, against a measured 90 and 167 at room temperature, and 115 and 251 at 4 K (Samara and Peercy). So it probably turns polar too readily with strain or dopants. In PBEsol even the stress-free crystal distorts, by its vibration at (½, ½, ¼), which the real one doesn't.", "A ferroelectric cell's permittivity is that of one frozen domain. So a dopant or strain that makes it more polar can lower it here, and yet raise it at room temperature, by bringing the Curie point nearer. No such permittivity has a check against measurements.", "A finer k-mesh moved a soft mode's force constant by up to 0.1 eV/Å² in rutile, anatase and SrTiO₃, which is about 3% of a permittivity of 100, and 30% of one of 1,000. Equivalent axes can differ by as much. Four cases were repeated whole on finer meshes, which moved their gaps by under 1%.", "In the first 63 repeats in Quantum ESPRESSO, with other potentials, PBEsol's 1/ε differed by a median 3%. Soft crystals differed more: KTaO₃'s permittivity was about 330 here and 2,500 there, and BaO's 109 and 75.", "A doped cell is one arrangement, and not an average over them. So the arrangement, and the cell's shape, can decide the sign of a change, and of a trend with the share.", "The learned potential slightly favours polar forms. Of the first 135 cells that were searched again from another seed, two ended lower, by 1 and 4 meV per formula unit. "], "doubts": ["Some of these results are doubtful; see the notes after them."], "static_permittivity_normal_to_the_film": {"r²SCAN+rVV10": 39.8, "PBEsol": 41.1, "LDA": 36.0}, "static_permittivity_along_a_b_c": {"r²SCAN+rVV10": [28.2, 29.3, 43.4], "PBEsol": [28.9, 30.1, 44.5], "LDA": [27.8, 28.9, 38.6]}, "mean_static_permittivity": {"r²SCAN+rVV10": 33.7, "PBEsol": 34.5, "LDA": 31.8}, "principal_static_permittivities": {"r²SCAN+rVV10": [13.7, 42.9, 44.4], "PBEsol": [14.2, 43.7, 45.6], "LDA": [13.9, 38.6, 42.8]}, "optical_permittivity_along_a_b_c": {"PBEsol on the r²SCAN+rVV10 structure": [5.21, 5.41, 5.89], "PBEsol": [5.2, 5.39, 5.89], "LDA": [5.28, 5.49, 5.98]}, "normal to the film": {"static_permittivity's_numerical_range": {"r²SCAN+rVV10": [38.8, 40.9], "PBEsol": [40.0, 42.3], "LDA": [35.3, 36.8]}, "permittivity_between_fields_of_±1_MV_per_cm": {"r²SCAN+rVV10": 39.7, "PBEsol": 41.0, "LDA": 35.8}, "polarisation_gained_in_each_field_uC_per_cm2": {"r²SCAN+rVV10": [3.39, 3.46], "PBEsol": [3.53, 3.55], "LDA": [3.07, 3.1]}, "energy_stored_in_each_field_J_per_cm3": {"r²SCAN+rVV10": [1.68, 1.74], "PBEsol": [1.76, 1.77], "LDA": [1.52, 1.55]}}, "soft_mode_along_a_b_c_per_cm": {"r²SCAN+rVV10": [252, 252, 123], "PBEsol": [246, 246, 120], "LDA": [251, 251, 132]}, "its_share_of_the_ions'_permittivity": {"r²SCAN+rVV10": [0.28, 0.31, 0.27], "PBEsol": [0.3, 0.33, 0.26], "LDA": [0.3, 0.33, 0.2]}, "the_cell's_lowest_and_highest_optical_vibration_per_cm": {"PBEsol": [48, 811]}, "gap_eV": {"r²SCAN+rVV10": 2.97, "PBEsol": 2.59, "LDA": 2.56, "HSE06": 4.19, "dielectric-dependent hybrid": 4.29}, "dielectric-dependent_hybrid's_share_of_exact_exchange": 0.182, "space_group": {"r²SCAN+rVV10": "P1, whose arrangement is itself polar", "PBEsol": "P1, whose arrangement is itself polar", "LDA": "P1, whose arrangement is itself polar"}, "a_b_c_A": {"r²SCAN+rVV10": [4.668, 4.857, 3.133], "PBEsol": [4.68, 4.855, 3.118], "LDA": [4.631, 4.823, 3.094]}, "angles_deg": {"r²SCAN+rVV10": [89.9, 89.5, 83.6], "PBEsol": [89.9, 89.4, 83.4], "LDA": [89.9, 89.7, 83.8]}, "volume_per_formula_unit_A3": {"r²SCAN+rVV10": 35.29, "PBEsol": 35.19, "LDA": 34.35}, "mean_polar_shift_of_Ti_along_a_b_c_A": {"r²SCAN+rVV10": [0.08, 0.087, 0.001], "PBEsol": [0.081, 0.087, 0.001], "LDA": [0.075, 0.081, 0.0]}, "polarisation_of_the_ions'_shifts_by_formal_charges_uC_per_cm2": {"r²SCAN+rVV10": 10.4, "PBEsol": 10.1, "LDA": 9.5}, "as_a_film": {"normal_along_a_b_c": [0.56, -0.03, 0.83], "electrode's_a_c_A": {"r²SCAN+rVV10": [4.848, 2.781], "PBEsol": [4.846, 2.773], "LDA": [4.814, 2.758]}, "strain_of_a_c_that_sets_the_plane_percent": {"r²SCAN+rVV10": [2.34, -11.35], "PBEsol": [2.06, -11.12], "LDA": [2.52, -11.03]}, "mean_stress_in_the_plane_GPa": {"r²SCAN+rVV10": 0.2, "PBEsol": -0.2, "LDA": 0.7}, "energy_over_the_stress-free_cell_meV_per_formula_unit": {"r²SCAN+rVV10": 6.7, "PBEsol": 5.8, "LDA": 6.6}}, "what_explains_them_in_r²SCAN+rVV10": {"by_element": {"Ti": {"mean_bond_A": 1.905, "shortest_bond_A": 1.76, "coordination": 4.9, "largest_shift_A": 0.46, "mean_PBEsol_born_charge_along_a_b_c_e": [5.01, 5.26, 5.9]}, "Y": {"mean_bond_A": 2.24, "shortest_bond_A": 2.197, "coordination": 5.9, "largest_shift_A": 0.17, "mean_PBEsol_born_charge_along_a_b_c_e": [3.96, 4.13, 4.75]}, "O": {"largest_shift_A": 0.29, "mean_PBEsol_born_charge_along_a_b_c_e": [-2.53, -2.66, -2.99]}}, "framework's_bonds": {"ideal": 45, "lost": 1, "new": 0}, "cations_on_the_sites_beside_each_anion_vacancy": ["Ti Ti Ti"], "valence_edge": {"over_the_mean_potential_at_the_oxygen_cores_eV": 122.42, "elements'_shares": {"O": 0.99}}, "conduction_edge": {"over_the_mean_potential_at_the_oxygen_cores_eV": 125.39, "elements'_shares": {"Ti": 0.93, "O": 0.05}}}, "changes": {"from": "rutile TiO₂ with 2 Y for Ti and 1 O vacancy in 8 formula units, in the lowest arrangement found, stress-free", "1000 over the mean static permittivity": {"r²SCAN+rVV10": 0.6, "PBEsol": 0.7, "LDA": 0.7, "methods_agree_on_the_sign": "yes"}, "the gap, in eV": {"r²SCAN+rVV10": 0.01, "PBEsol": 0.02, "LDA": 0.02, "HSE06": 0.01, "dielectric-dependent hybrid": 0.03, "methods_agree_on_the_sign": "too close to tell"}}, "r²SCAN+rVV10_structure": {"cell_A": [[4.906, 5.125, 0.34], [4.388, -4.576, 0.34], [-4.241, -0.304, -6.593]], "fractional_positions": {"Ti": "0.3592 0.8916 0.7850; 0.0738 0.6079 0.2149; 0.8810 0.3657 0.7316; 0.3091 0.2528 0.5002; 0.6498 0.1322 0.2678; 0.8129 0.7487 0.5000", "Y": "0.9746 0.0020 0.0001; 0.4729 0.4953 0.9991", "O": "0.3722 0.1447 0.7163; 0.3765 0.5734 0.7192; 0.0689 0.7455 0.4998; 0.1608 0.3586 0.2843; 0.1507 0.9299 0.2810; 0.1529 0.4980 0.9889; 0.8493 0.0558 0.7132; 0.8525 0.6579 0.7161; 0.5602 0.2463 0.4993; 0.9302 0.2560 0.5014; 0.6354 0.4410 0.2848; 0.3048 0.9993 0.9982; 0.6661 0.0108 0.0133; 0.6363 0.8408 0.2846; 0.8050 0.4959 0.0007"}}, "notes_on_the_results": {"doubts": ["Since the film keeps the shear of its dopants' order, lengths in its plane differ by up to 4.7% in r²SCAN+rVV10 from those of an unsheared film on that electrode, whose permittivity could differ by tens of percent."]}, "run_times": ["a search with the learned potential PET-MAD, 3 runs (12 to 23 atoms): 35 to 112 s each on 16 vCPUs (AMD EPYC).", "a search with the learned potential PET-MAD (23 atoms): 186 s on 32 vCPUs (AMD EPYC).", "PBEsol relaxation in VASP, 5 runs (12 to 23 atoms): 153 to 500 s each on 16 vCPUs (AMD EPYC).", "PBEsol forces on displaced atoms in VASP, 14 runs (23 atoms): 741 to 1,746 s each on 16 vCPUs (AMD EPYC, Intel Xeon).", "r²SCAN+rVV10 relaxation in VASP, 3 runs (12 to 23 atoms): 631 to 1,190 s each on 16 vCPUs (AMD EPYC, Intel Xeon).", "PBEsol permittivity and Born charges by perturbation theory in VASP, 3 runs (23 atoms): 1,080 to 1,680 s each on 16 vCPUs (AMD EPYC, Intel Xeon).", "r²SCAN+rVV10 forces on displaced atoms in VASP, 11 runs (23 atoms): 587 to 1,206 s each on 16 vCPUs (AMD EPYC, Intel Xeon).", "r²SCAN+rVV10 relaxation under constant forces in VASP, 2 runs (23 atoms): 1,236 to 1,289 s each on 16 vCPUs (AMD EPYC, Intel Xeon).", "r²SCAN+rVV10 levels on a fine mesh in VASP (23 atoms): 537 s on 16 vCPUs (AMD EPYC).", "PBEsol relaxation under constant forces in VASP, 2 runs (23 atoms): 355 to 401 s each on 16 vCPUs (AMD EPYC).", "PBEsol levels on a fine mesh in VASP, 3 runs (23 atoms): 288 to 473 s each on 16 vCPUs (AMD EPYC).", "LDA relaxation in VASP, 3 runs (12 to 23 atoms): 249 to 460 s each on 16 vCPUs (AMD EPYC).", "LDA forces on displaced atoms in VASP, 3 runs (23 atoms): 842 to 1,285 s each on 16 vCPUs (AMD EPYC).", "LDA permittivity and Born charges by perturbation theory in VASP (23 atoms): 1,017 s on 16 vCPUs (AMD EPYC).", "LDA relaxation under constant forces in VASP, 2 runs (23 atoms): 174 to 320 s each on 16 vCPUs (AMD EPYC, Intel Xeon).", "LDA levels on a fine mesh in VASP (23 atoms): 232 s on 16 vCPUs (Intel Xeon).", "HSE06 single point in VASP, 2 runs (23 atoms): 597 to 970 s each on 32 vCPUs (AMD EPYC, Intel Xeon).", "dielectric-dependent hybrid single point in VASP (23 atoms): 519 s on 32 vCPUs (Intel Xeon)."]}